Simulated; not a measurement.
{"formula": "BaB4O7", "space_group": "Pmn2_1", "property": "electric field gradients and quadrupole couplings", "method": {"name": "r²SCAN", "program": "dft", "known_error": "In our tests on 74 crystals, 83 quadrupole couplings of various elements lay typically 10% from the measured ones, and within 25% four times in five, though small ones can be far off."}, "notes": ["The gradients are for atoms at rest. Vzz is the tensor's principal value of largest size. A coupling is the size of eQVzz/h, for the isotope's tabulated quadrupole moment Q (Stone, IAEA, INDC(NDS)-0833, 2021). A site's number counts its element's sites in the structure's order.", "The remaining notes are on the crystal's structure and ground state.", "The gap in r²SCAN is typically 20 to 30% too narrow, by our tests."], "caution": "Some of these results are doubtful; see the notes after them.", "structure": {"cell": {"a": 10.951, "b": 4.52, "c": 4.301}, "sites": [["Ba", "2a", 0, 0.2199, 0], ["B", "4b", 0.1232, 0.6752, 0.4689], ["B", "4b", 0.2481, 0.8219, -0.0026], ["O", "2a", 0, 0.7529, 0.5701], ["O", "4b", 0.1377, 0.7347, 0.1404], ["O", "4b", 0.1482, 0.3656, 0.5344], ["O", "4b", 0.2174, 0.8766, 0.6441]], "relaxed_in": "r²SCAN", "starting_structure": "a calculated one from the Alexandria database"}, "values": {"sites": {"Ba": {"Vzz_1e21_V_per_m2": -6.21, "asymmetry": 0.47, "isotope": "137Ba", "quadrupole_coupling_size_MHz": 35.4, "highest_NQR_line_MHz": 18.4}, "B1": {"Vzz_1e21_V_per_m2": 0.8, "asymmetry": 0.13, "Vzz_axis": "towards a neighbouring O", "isotope": "11B", "quadrupole_coupling_size_MHz": 0.786, "highest_NQR_line_MHz": 0.394}, "B2": {"Vzz_1e21_V_per_m2": -0.99, "asymmetry": 0.85, "Vzz_axis": "at 29° to its shortest bond (to O)", "isotope": "11B", "quadrupole_coupling_size_MHz": 0.969, "highest_NQR_line_MHz": 0.54}, "O1": {"Vzz_1e21_V_per_m2": 11.3, "asymmetry": 0.4, "isotope": "17O", "quadrupole_coupling_size_MHz": 7.03, "highest_NQR_line_MHz": 2.05}, "O2": {"Vzz_1e21_V_per_m2": 9.86, "asymmetry": 0.52, "isotope": "17O", "quadrupole_coupling_size_MHz": 6.11, "highest_NQR_line_MHz": 1.75}, "O3": {"Vzz_1e21_V_per_m2": 10.4, "asymmetry": 0.3, "isotope": "17O", "quadrupole_coupling_size_MHz": 6.46, "highest_NQR_line_MHz": 1.9}, "O4": {"Vzz_1e21_V_per_m2": -12.1, "asymmetry": 0.12, "isotope": "17O", "quadrupole_coupling_size_MHz": 7.51, "highest_NQR_line_MHz": 2.25}}}, "ground_state": {"method": "r²SCAN", "program": "dft", "energy_above_hull_meV_per_atom": 0, "magnetic_order": "none"}, "notes_on_the_results": {"notes": ["By Löwdin's projections, B1's p orbital along the axis of Vzz holds 0.57 electrons, and the two across it 0.60 each on average; B2's p orbital along the axis of Vzz holds 0.62 electrons, and the two across it 0.57 each on average. These counts move charge from anions to cations, so they compare only between sites with like neighbours, and to about 0.03 electron. In our tests an imbalance of under 0.2 electron followed the gradient poorly.", "Where the asymmetry is near 1, Vzz's sign and axis say little."]}, "run_times": {"this_property": ["r²SCAN single point with electric field gradients (24 atoms, 192 k-points): 25 s on 4 vCPUs (AMD EPYC).", "r²SCAN single point (24 atoms, 192 k-points): 37 s on 4 vCPUs (AMD EPYC).", "Together these used 4.1 vCPU-minutes."]}}